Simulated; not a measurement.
{"formula": "W5Si3", "space_group": "I4/mcm", "property": "Bader charges", "method": {"name": "r²SCAN, with Bader's analysis of the density", "program": "our DFT code", "known_error": "In our tests on over 100 crystals, our DFT code's and VASP's mean charges of an element differed by 0.01 e in the median, and by about 0.3 e at most, in perchlorates, where our DFT code's match a calculation with all the electrons."}, "notes": ["Sites are numbered by element in the order of the structure's list, and are given only where an element's atoms differ by 0.05 e or more.", "A Bader charge is not an oxidation state: in a salt it's usually smaller, and in an alloy it also counts how the atoms share the space.", "Our own script averages the atoms' charges, and gives any maximum of the density on a bond between two like atoms of a non-metal or metalloid to those atoms.", "Electrons between the atoms, as in an electride, count as an atom's unless the density has a maximum there.", "The values leave out spin–orbit coupling."], "structure": {"cell": {"a": 9.621, "c": 4.937}, "sites": [["W", "4b", 0, 0.5, 0.25], ["W", "16k", 0.0755, 0.2236, 0], ["Si", "4a", 0, 0, 0.25], ["Si", "8h", 0.1678, 0.6678, 0]], "relaxed_in": "r²SCAN", "starting_structure": "a calculated one from the Materials Project"}, "values": {"mean_charges_e": {"W": 0.3, "Si": -0.5}, "charges_of_unlike_sites_e": {"W1": 0.22, "W2": 0.32, "Si1": -0.55, "Si2": -0.48}, "mean_basin_volumes_Å3": {"W": 15.0, "Si": 13.1}}, "ground_state": {"method": "r²SCAN", "program": "our DFT code", "energy_above_hull_meV_per_atom": 20, "magnetic_order": "none"}, "run_times": {"this_property": ["Our DFT code, r²SCAN single point with Bader charges (16 atoms, 375 k-points): 43 s on 4 vCPUs (Intel Xeon)."]}}